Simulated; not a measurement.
{"formula": "Cs3PrAc2O6", "space_group": "C2/m", "property": "effective masses", "method": {"name": "r²SCAN without spin–orbit coupling or phonons, as the bare bands' conductivity masses, averaged over each edge's carriers at 300 K", "program": "Our DFT code and BoltzTraP2 26.3.1", "known_error": "We have no test with 4f electrons in the core, and in our tests against HSE06 with spin–orbit coupling, r²SCAN's mean masses were 8% off for the electrons of 12 semiconductors and 13% off for the holes of nine, which were mostly too light."}, "notes": ["A carrier's mass is the harmonic mean over directions.", "The distance to the next band is the least at one k-point, among the states within 0.1 eV of the edge.", "Spin–orbit coupling on its heavy atoms can change the masses markedly.", "Real 4f levels, which are left out, can lie within the gap, and then take the place of a band edge.", "Coordinates of k are in the reciprocal axes of the conventional cell.", "The remaining notes are on the crystal's structure and ground state.", "Pr is calculated as trivalent, with its 4f electrons held in the core, so their moment and levels are left out. Its PAW file is pslibrary's, regenerated with an added f projector that was set by agreement with VASP.", "Pr's filled 4f level can really lie above the anions' bands, and narrow the gap greatly.", "The gap in r²SCAN is usually too narrow, unless a real 4f level lies inside it.", "With spin–orbit coupling a gap in r²SCAN is usually too narrow, so it needn't be nearer the real one than the gap without.", "The ground state's values with spin–orbit coupling are our DFT code's without it, plus the changes that VASP finds in r²SCAN, since our DFT code can't add it with our PAW files that hold 4f electrons in the core."], "caution": "The crystal's structure or ground state is in some doubt; see the notes after the results.", "structure": {"cell": {"a": 6.65, "b": 11.516, "c": 7.29, "beta": 107.69}, "sites": [["Cs", "2a", 0, 0, 0], ["Cs", "4g", 0, 0.335, 0], ["Pr", "2d", 0, 0.5, 0.5], ["Ac", "4h", 0, 0.1668, 0.5], ["O", "4i", 0.2345, 0, 0.6745], ["O", "8j", 0.2198, 0.3382, 0.6739]], "relaxed_in": "r²SCAN", "starting_structure": "a calculated one from the Alexandria database"}, "values": {"electron_mass_mₑ": 0.54, "electron_masses_by_direction_mₑ": {"along b": 0.49, "at 3° from a": 0.5, "at 3° from the normal to the ab plane": 0.67}, "electron_density_of_states_mass_mₑ": 1.2, "effective_density_of_conduction_states_at_300_K_per_cm3": 3.2e+19, "conduction_bottom_at": "zone-boundary point k = (0, 1, 0)", "distance_to_the_next_conduction_band_eV": 0.8, "hole_mass_mₑ": 1.7, "hole_masses_by_direction_mₑ": {"at 19° from a": 1.4, "along b": 1.8, "at 19° from the normal to the ab plane": 2.0}, "hole_density_of_states_mass_mₑ": 5.1, "effective_density_of_valence_states_at_300_K_per_cm3": 2.9e+20, "valence_top_at": "zone-boundary point k = (0, 1, 0)", "distance_to_the_next_valence_band_eV": 0.01}, "ground_state": {"method": "r²SCAN", "program": "our DFT code", "energy_above_hull_meV_per_atom": 5, "magnetic_order_without_4f_moments": "none"}, "notes_on_the_results": {"notes": ["The remaining notes are on the crystal's structure and ground state.", "The ground state's band edges weren't searched for again with spin–orbit coupling, so its gap with that may be too wide."]}, "run_times": {"this_property": ["Our DFT code, r²SCAN single point with band energies (12 atoms, 32 k-points, bands at 63 k-points): 37 s on 4 vCPUs (Intel Xeon).", "Our DFT code, r²SCAN single point with band energies, 5 runs (12 atoms, 32 k-points): from 18 s (bands at 139 k-points) to 42 s (bands at 320 k-points) on 16 vCPUs (Intel Xeon), summing to 2.7 min.", "BoltzTraP2, band interpolation and Boltzmann transport (12 atoms, 8 bands, 720 irreducible k-points): 28 s on 4 vCPUs (Intel Xeon).", "Together these used 48 vCPU-minutes."]}}